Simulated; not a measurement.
{"formula": "Na3VB6O13", "space_group": "P2_12_12_1", "property": "relaxed structure and ground state", "method": {"name": "PBE+D3", "program": "dft", "in_general": "The crystal is relaxed with density functional theory in a plane-wave PAW code, using PBE+D3, with spin. That is PBE, a GGA functional, with the D3(BJ) correction for dispersion forces. DFT starts from a learned potential's guess (PET-MAD or PET-OMat) where that lies near the starting structure, and from the starting structure too where the guess goes far. A few collinear magnetic orders are tried wherever a moment survives, and the relaxation keeps the starting symmetry unless such an order lowers it. All this is at 0 K, for perfectly ordered crystals, without zero-point energy, spin–orbit coupling or a Hubbard U."}, "values": {"volume_Å3_per_atom": 10.69, "density_g_per_cm3": 2.65, "formation_energy_eV_per_atom": -2.394, "band_gap_eV": 3.43, "least_direct_gap_eV": 3.43, "magnetic_order": "none"}, "structure": {"cell": {"a": 7.672, "b": 10.245, "c": 12.519}, "sites": [["Na", "4a", 0.1313, 0.0049, 0.0189], ["Na", "4a", 0.2336, 0.2911, 0.2636], ["Na", "4a", 0.2429, 0.726, 0.2628], ["V", "4a", 0.0496, 0.989, 0.7461], ["B", "4a", 0.0329, 0.6297, 0.0778], ["B", "4a", 0.0333, 0.371, 0.0767], ["B", "4a", 0.0943, 0.0014, 0.2742], ["B", "4a", 0.1959, 0.2746, 0.5063], ["B", "4a", 0.199, 0.7255, 0.5047], ["B", "4a", 0.2265, 0.5016, 0.9426], ["O", "4a", 0.0246, 0.8434, 0.8014], ["O", "4a", 0.0304, 0.1175, 0.3113], ["O", "4a", 0.0427, 0.0981, 0.8436], ["O", "4a", 0.0354, 0.8846, 0.3137], ["O", "4a", 0.1065, 0.8393, 0.497], ["O", "4a", 0.1118, 0.5003, 0.0415], ["O", "4a", 0.1132, 0.1579, 0.4922], ["O", "4a", 0.123, 0.5181, 0.8445], ["O", "4a", 0.154, 0.3861, 0.449], ["O", "4a", 0.1672, 0.728, 0.0769], ["O", "4a", 0.1705, 0.2742, 0.0799], ["O", "4a", 0.1737, 0.6205, 0.4368], ["O", "4a", 0.224, 0.0012, 0.1972]], "relaxed_in": "PBE+D3", "starting_structure": "a measured one from the Crystallography Open Database", "before_relaxation": {"space_group": "P2_12_12_1", "cell": {"a": 7.736, "b": 10.188, "c": 12.57}, "sites": [["Na", "4a", 0.1306, 0.0018, 0.0246], ["Na", "4a", 0.2315, 0.2884, 0.2622], ["Na", "4a", 0.236, 0.721, 0.2615], ["V", "4a", 0.0479, 0.9927, 0.7483], ["B", "4a", 0.0315, 0.6298, 0.0751], ["B", "4a", 0.0324, 0.3701, 0.0746], ["B", "4a", 0.096, 0.0005, 0.2776], ["B", "4a", 0.1987, 0.2742, 0.5053], ["B", "4a", 0.1994, 0.726, 0.5051], ["B", "4a", 0.225, 0.5015, 0.9411], ["O", "4a", 0.0269, 0.8519, 0.8116], ["O", "4a", 0.0315, 0.117, 0.3147], ["O", "4a", 0.0365, 0.1083, 0.8386], ["O", "4a", 0.0358, 0.884, 0.3163], ["O", "4a", 0.108, 0.8393, 0.4981], ["O", "4a", 0.11, 0.4998, 0.0392], ["O", "4a", 0.1118, 0.1585, 0.4954], ["O", "4a", 0.124, 0.5103, 0.8428], ["O", "4a", 0.1614, 0.3841, 0.4459], ["O", "4a", 0.1652, 0.7283, 0.0754], ["O", "4a", 0.1669, 0.2728, 0.077], ["O", "4a", 0.1709, 0.6195, 0.4392], ["O", "4a", 0.2247, 0.0007, 0.2017]]}}, "measured": ["The calculation began from the structure of COD 4502270 (Fan et al., Crystal Growth & Design, 2009, doi:10.1021/cg900877h)."], "notes_on_the_results": {"notes": ["Relaxed Na₃VB₆O₁₃: space group P2_12_12_1, 92 atoms in the primitive cell, 10.69 Å³ per atom, 2.65 g/cm³", "Neighbours: Na1 has 8 O at 2.34 to 2.94 Å [1 more O at 3.29 Å]. Na2 has 7 O (6 at 2.36 to 2.59 and 1 at 2.95 Å) [1 more O at 3.08 Å]. Na3 has 8 O at 2.36 to 2.94 Å [1 more O at 3.32 Å]. V has 4 O (2 at 1.66, 1 at 1.77 and 1 at 1.84 Å) [VO₄ tetrahedron, uneven bonds, angles 104 to 119°]. B1, B2 and B6 have 4 O at 1.44 to 1.53 Å. B3, B4 and B5 have 3 O at 1.37 to 1.39 Å. O1 has 1 V at 1.66 Å and 2 Na at 2.36 and 2.41 Å. O2, O4, O9 and O12 have 2 B at 1.37 to 1.48 Å (121 to 124° apart) and 2 Na at 2.36 to 2.68 Å. O3 has 1 V at 1.66 Å and 3 Na (1 at 2.49, 1 at 2.64 and 1 at 2.95 Å). O5 and O7 have 2 B at 1.37 to 1.45 Å (128° apart) and 1 Na at 2.58 to 2.59 Å. O6 has 3 B (2 at 1.52 and 1 at 1.53 Å). O8 and O13 have 1 B at 1.39 to 1.47 Å, 1 V at 1.77 to 1.84 Å (B–O–V 116 to 157°) and 2 Na (1 at 2.34 to 2.46 and 1 at 2.89 to 2.94 Å). O10 and O11 have 2 B at 1.37 to 1.45 Å (121 to 123° apart) and 2 Na (1 at 2.36 to 2.40 and 1 at 2.88 to 2.94 Å). The shortest Na–B distance is 2.92 Å, Na–V 3.22 Å and Na–Na 3.73 Å.", "DFT ends in this structure both from the starting structure and from a learned potential's guess.", "Formation energy: −2.394 eV per atom, from bcc Na (space group Im-3m), bcc V (space group Im-3m), α-rhombohedral B (space group R-3m) and O₂ molecules.", "Magnetism: no moments survive from a start with parallel spins.", "Band gap (PBE+D3): 3.43 eV, direct, at Γ."]}, "run_times": {"this_calculation": ["The learned potential PET-OMat, first guess at the structure, which DFT may not use (92 atoms): 46 s on 4 vCPUs (AMD EPYC).", "PBE+D3 single point, 3 runs (92 atoms): from 36 s to 2.4 min (both of those: 12 k-points, spin-polarised) on 16 vCPUs (Intel Xeon), summing to 3.8 min.", "PBE+D3 relaxation, 2 runs (92 atoms): 27 s (8 k-points, 6 steps) and 38 s (12 k-points, 7 steps) on 16 vCPUs (Intel Xeon).", "PBE+D3 single point with band energies, 2 runs (92 atoms, 12 k-points): 20 s (bands at 4 k-points) and 85 s (bands at 45 k-points) on 16 vCPUs (Intel Xeon).", "s-dftd3, D3 dispersion energies at several volumes (92 atoms): 2 s on 4 vCPUs (AMD EPYC).", "Together these used 1.8 vCPU-hours."]}}